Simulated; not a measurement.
{"formula": "Yb5Pb3", "space_group": "P6_3/mcm", "property": "dilute substitutional solute", "of": {"solute": "S"}, "method": {"name": "r²SCAN supercell, relaxed in a fixed cell and corrected for its strain", "program": "dft", "known_error": "In pure non-magnetic metals, plain r²SCAN missed 22 measured heats of solution by 0.13 eV on average and up to 0.5, 32 changes of volume by 0.6 Å³ and up to 3.8, with transition metals' the worst, and 18 bindings with a vacancy by 0.07 eV and up to 0.2, and all three heats at saturation were 0.3 to 0.7 eV too high; no compound was checked; no magnet was checked in this functional."}, "notes": ["One atom of S took the place of one of Pb or Yb in a ferromagnetic supercell of 48 atoms that repeats every 11.4 Å, and the atoms were relaxed in the fixed cell. Each of three unlike sites was calculated.", "An element's sites are numbered in the order in which the structure lists them.", "The values leave out spin–orbit coupling.", "The remaining notes are on the crystal's structure and ground state.", "r²SCAN binds trivalent Yb too weakly, by about 0.6 eV for each Yb atom beyond its usual error, and divalent YbCl₂ by 0.4, in our tests against measurement. It also puts Yb's filled 4f levels too high, which narrows the gap of a compound of divalent Yb or closes it."], "caution": "The crystal's structure or ground state is in some doubt; see the notes after the results.", "values": {"replaces": "Pb", "heat_of_solution_from_its_element_eV": -2.92, "chemical_potential_of_the_replaced_atom_for_that_heat_from_its_element_eV": -0.84, "heat_of_solution_at_saturation_eV": 1.48, "change_of_volume_Å3_per_solute_atom": -15.0}, "structure": {"cell": {"a": 9.199, "c": 6.812}, "sites": [["Yb", "4d", "1/3", "2/3", 0], ["Yb", "6g", 0.2742, 0, 0.25], ["Pb", "6g", 0.6223, 0, 0.25]], "relaxed_in": "r²SCAN", "starting_structure": "a measured one from the Crystallography Open Database"}, "ground_state": {"method": "r²SCAN", "program": "dft", "energy_above_hull_meV_per_atom": 0, "magnetic_order": "ferromagnetic", "kind_of_order_is_decided_in_this_method": false}, "notes_on_the_results": {"notes": ["Its heat of solution on Pb is −2.92 eV, counted from orthorhombic S₈ (space group Fddd), so dissolving it gives off heat. That is for the growth of the host that favours the solute most, with a chemical potential, counted from the element at 0 K, of −0.84 eV for Pb, in equilibrium with solid Yb₂Pb from the Materials Project. The heat would be −2.37 eV on Yb2 and −0.13 eV on Yb1, in the growth that favours each. At saturation the heat on Pb is 1.48 eV, with chemical potentials, counted from the elements at 0 K, of −4.39 eV for S and −0.84 eV for Pb, in equilibrium with solid Yb₂Pb from the Materials Project and solid Yb₅Pb₃S (structure by analogy). That heat depends on how stable solid Yb₅Pb₃S really is, for which only a predicted structure was used. The higher the heat at saturation, the less dissolves.", "With the S on Pb, relaxing moves the nearest atoms: 9 Yb by between 0.30 Å inwards and 0.30 Å outwards. The S ends 0.38 Å off the site, and as nearest neighbours has 9 Yb at 2.89 to 4.15 Å and 1 Pb at 3.93 Å. By the cell's stress and the host's bulk modulus, each atom of S would shrink the crystal by 15.0 Å³, or 48% of a mean atom's volume. For the fixed cell's strain, 0.01 eV has been taken off its energy there. The S has next to no moment. It changes the crystal's net moment by −1.11 μB.", "On Yb2 the S would change the volume by −11.6 Å³, ends 3.30 Å off the site, and has 5 Yb at 2.77 to 2.87 Å. On Yb1 it would change the volume by +9.7 Å³, ends 1.39 Å off the site, and has 1 Pb at 2.65 Å and 4 Yb at 2.69 to 2.86 Å.", "No site between the atoms was calculated. Each cell was relaxed again after the S had been pushed 0.3 Å off its place, so that no symmetry could hold it. That lowered the cell's energy by 0.69 eV for the lone S on Yb1, and the results above are for that form. A lower form may still have been missed. Zero-point motion and the entropy of vibrations are left out.", "The remaining notes are on the crystal's structure and ground state.", "Learned potentials relaxed some other structures of this formula and put them higher, and DFT didn't calculate them, so one may still be lower.", "The magnetic order is undecided, since the lowest states are too close to rank with confidence. DFT often gives a metal weak moments that the real one lacks, so this one's may not be real.", "Spin–orbit coupling takes the ground state's density of states at the Fermi level from 2.32 to 5.83 per eV per atom. So large a change may come from a sharp peak, and is then unreliable."]}, "run_times": {"this_property": ["Choice of a supercell: 3 s on 16 vCPUs (Intel Xeon).", "r²SCAN single point, 6 runs (spin-polarised): from 79 s (16 atoms, 324 k-points) to 32 min (48 atoms, 108 k-points) on 16 vCPUs (Intel Xeon), summing to 59 min.", "r²SCAN single point (48 atoms, 108 k-points, spin-polarised): 38 min on 32 vCPUs (Intel Xeon).", "r²SCAN relaxation in a fixed cell, 10 runs (48 atoms, 3×3×3 k-mesh, spin-polarised): from 4.7 min (6 steps) to 25 min (4 steps) on 16 vCPUs (Intel Xeon), summing to 2.3 h.", "Together these used 73 vCPU-hours.", "Its runs, timed or not, include those on the perfect crystal, but not any shared ones behind its elements' energies and its competing phases."]}}